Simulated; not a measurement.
{"formula": "Nb2CrFe", "space_group": "Fm-3m", "property": "magnetic moments under pressure", "method": {"name": "r²SCAN, from cells of slightly less and more volume with the shape and atoms relaxed, at 0 K", "program": "dft", "known_error": "In our tests of r²SCAN on three strongly magnetic metals, the net moment's fall with pressure was within 12% of the measured one in two of them, but three times too small in YFe₂, and in 29 crystals whose d ln m/d ln V was 1 or more, another meta-GGA found no magnetic order in half, and typically differed by a factor of two in the rest."}, "notes": ["The remaining notes are on the crystal's structure and ground state.", "r²SCAN puts the magnetic metals Cr, Fe and Co too low in energy beside many of their compounds, so one that has been made can seem unstable, most of all where that element is among its competing phases.", "r²SCAN can give a metal moments that are too large, or that the real one lacks, and can choose the wrong order."], "values": {"log_moment_slope_with_log_volume": 4.49, "hydrostatic_bulk_modulus_GPa": 198}, "structure": {"cell": {"a": 6.141}, "sites": [["Nb", "8c", 0.25, 0.25, 0.25], ["Cr", "4a", 0, 0, 0], ["Fe", "4b", 0.5, 0.5, 0.5]], "relaxed_in": "r²SCAN", "starting_structure": "a calculated one from the Alexandria database"}, "ground_state": {"method": "r²SCAN", "program": "dft", "energy_above_hull_meV_per_atom": 132, "magnetic_order": "antiferromagnetic"}, "notes_on_the_results": {"notes": ["With 2% less and more volume (steps of 0.02 in ln V), and the shape and atoms relaxed, in the same magnetic order, the pressure changes by +4.19 and −3.74 GPa, which is a bulk modulus of 198 GPa.", "The integral of the spin density's size, which is 0.52 μB per atom, changes by −7.92% when squeezed and by +10.03% when stretched, so d ln m/d ln V is 4.49."]}, "run_times": {"this_property": ["r²SCAN relaxation in a fixed cell, 5 runs (8 atoms, 768 k-points, spin-polarised, 1 step): 8 to 25 s each on 16 vCPUs, summing to 72 s."]}}